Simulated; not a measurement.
{"formula": "Li4PtSiO6", "space_group": "C2", "property": "electric field gradients and quadrupole couplings", "method": {"name": "r²SCAN", "program": "dft", "known_error": "In our tests on 74 crystals, 83 quadrupole couplings of various elements lay typically 10% from the measured ones, and within 25% four times in five, though small ones can be far off."}, "notes": ["The gradients are for atoms at rest. Vzz is the tensor's principal value of largest size. A coupling is the size of eQVzz/h, for the isotope's tabulated quadrupole moment Q (Stone, IAEA, INDC(NDS)-0833, 2021). A site's number counts its element's sites in the structure's order.", "Spin–orbit coupling is left out, which can move the gradients at and beside Pt. In our tests it moved some heavy elements' by next to nothing, and Bi's in Bi₂Se₃ by over half.", "The remaining notes are on the crystal's structure and ground state.", "In our tests on compounds of Rh, Ir, Pd, Pt or Au with oxygen or a halogen, the gap in r²SCAN was typically 30 to 50% narrower than HSE06's, which may itself be too wide."], "caution": "Some of these results are doubtful; see the notes after them.", "structure": {"cell": {"a": 4.978, "b": 8.637, "c": 4.99, "beta": 109.63}, "sites": [["Li", "2a", 0, 0, 0], ["Li", "2a", 0, 0.3257, 0], ["Li", "2a", 0, 0.6707, 0], ["Li", "2b", 0, 0.1642, 0.5], ["Pt", "2b", 0, 0.4979, 0.5], ["Si", "2b", 0, 0.8316, 0.5], ["O", "4c", 0.2173, 0.6808, 0.7226], ["O", "4c", 0.224, 0.8344, 0.2831], ["O", "4c", 0.2283, 0.9778, 0.7221]], "relaxed_in": "r²SCAN", "starting_structure": "a calculated one from the Open Quantum Materials Database"}, "values": {"sites": {"Li1": {"Vzz_1e21_V_per_m2": 0.053, "asymmetry": 0.33, "Vzz_axis": "at 50° to its shortest bond (to O)", "isotope": "7Li", "quadrupole_coupling_size_MHz": 0.051, "highest_NQR_line_MHz": 0.026}, "Li2": {"Vzz_1e21_V_per_m2": 0.153, "asymmetry": 0.38, "Vzz_axis": "towards a neighbouring O", "isotope": "7Li", "quadrupole_coupling_size_MHz": 0.148, "highest_NQR_line_MHz": 0.076}, "Li3": {"Vzz_1e21_V_per_m2": -0.142, "asymmetry": 0.05, "Vzz_axis": "towards a neighbouring O", "isotope": "7Li", "quadrupole_coupling_size_MHz": 0.138, "highest_NQR_line_MHz": 0.069}, "Li4": {"Vzz_1e21_V_per_m2": 0.012, "asymmetry": 0.52, "Vzz_axis": "towards a neighbouring O", "isotope": "7Li", "quadrupole_coupling_size_MHz": 0.011, "highest_NQR_line_MHz": 0.006}, "Pt": {"Vzz_1e21_V_per_m2": null}, "Si": {"Vzz_1e21_V_per_m2": -0.63, "asymmetry": 0.9}, "O1": {"Vzz_1e21_V_per_m2": 10.0, "asymmetry": 0.94, "isotope": "17O", "quadrupole_coupling_size_MHz": 6.21, "highest_NQR_line_MHz": 1.66}, "O2": {"Vzz_1e21_V_per_m2": 10.5, "asymmetry": 0.87, "isotope": "17O", "quadrupole_coupling_size_MHz": 6.53, "highest_NQR_line_MHz": 1.76}, "O3": {"Vzz_1e21_V_per_m2": 10.3, "asymmetry": 0.9, "isotope": "17O", "quadrupole_coupling_size_MHz": 6.38, "highest_NQR_line_MHz": 1.72}}}, "ground_state": {"method": "r²SCAN", "program": "dft", "energy_above_hull_meV_per_atom": 38, "magnetic_order": "none"}, "notes_on_the_results": {"notes": ["In 10²¹ V/m², Vzz comes out as +1.33 (asymmetry 0.24) at Pt. That isn't given as a value, since it's what is left of large parts that cancel, on which our codes have disagreed.", "Where the asymmetry is near 1, Vzz's sign and axis say little."]}, "run_times": {"this_property": ["r²SCAN single point with electric field gradients (12 atoms, 448 k-points): 39 s on 4 vCPUs (Intel Xeon)."]}}